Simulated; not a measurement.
{"formula": "La2ScAu3Ga4", "space_group": "P-4m2", "property": "relaxed structure and formation energy", "method": {"name": "r²SCAN", "program": "our DFT code", "known_error": "On alloys and other crystals with few anions or none in our tests, it missed measured formation enthalpies by 0.05 eV per atom and volumes by 1.5% on average. Its competing phases and elements may have used any of our builds. Put on one zero, their energies agreed within 0.13 meV per atom in nine of ten, but about one magnetic run in fifty ended in another state."}, "notes": ["A learned potential took the relaxation's first steps, and DFT finished it. No distortion of lower symmetry was looked for, except any that an order of spins or orbitals brings, so the crystal may be unstable against one.", "The values with spin–orbit coupling rest on a further run, with no atom moved. All the others leave it out. In our tests on six compounds, our DFT code and VASP differed by 0.01 eV per atom on average in the coupling's effect on the formation energy.", "The hull is built from a list of measured and predicted phases of these elements, in the same method. Most of those were relaxed by a learned potential and then loosely by DFT, which in a few left the potential's cell as it was.", "In our tests the cohesive energies of 22 transition metals missed by 0.4 eV per atom on average, and a compound carries its elements' errors in proportion.", "The states at the Fermi level are averaged over about 0.1 eV.", "A label such as Au1 counts that element's sites, in the structure's order.", "The formation energy is relative to double hcp La, hcp Sc (ferromagnetic in r²SCAN, unlike the real metal; the moments lower that metal by about 40 meV per Sc atom), fcc Au and α-Ga.", "Our list of phases has no other structure of this formula, so none was compared."], "values": {"formation_energy_eV_per_atom": -0.756, "energy_above_hull_meV_per_atom": 76, "cohesive_energy_eV_per_atom": 4.11, "band_gap_eV": 0.0, "states_at_fermi_level_per_eV_per_atom": 0.53, "unenhanced_sommerfeld_coefficient_mJ_per_K2_per_mol_of_atoms": 1.24, "density_g_per_cm3": 9.24, "volume_Å3_per_atom": 21.42, "magnetic_order": "none", "formation_energy_with_spin_orbit_eV_per_atom": -0.781, "band_gap_with_spin_orbit_eV": 0.0, "states_at_fermi_level_with_spin_orbit_per_eV_per_atom": 0.52, "dimensions_of_bonding": 3, "is_polar": false, "nearest_neighbours_Å": {"Au–Ga": 2.55, "Sc–Ga": 2.75, "La–Ga": 3.31}, "neighbours": {"La": "8 Ga (4 at 3.31 and 4 at 3.50 Å), 6 Au (4 at 3.33 and 2 at 3.65 Å) and 2 Sc at 3.65 Å", "Sc": "4 Ga at 2.75 Å, 4 Au at 3.07 Å and 4 La at 3.65 Å [distorted cuboctahedron]", "Au1": "4 Ga at 2.75 Å, 4 Sc at 3.07 Å and 4 La at 3.65 Å [distorted cuboctahedron]", "Au2": "5 Ga (1 at 2.55 and 4 at 2.61 Å) and 4 La at 3.33 Å", "Ga1 and Ga2": "4 Au at 2.61 Å, 4 Ga at 3.07 Å and 4 La at 3.50 Å [distorted cuboctahedron]", "Ga3": "3 Au (1 at 2.55 and 2 at 2.75 Å), 2 Sc at 2.75 Å and 4 La at 3.31 Å"}, "lowest_mixture_of_other_formulas": [{"formula": "LaAuGa", "space_group": "Imm2", "share_of_atoms": 0.375, "formation_energy_eV_per_atom": -0.905, "structure_is_from": "Alexandria"}, {"formula": "ScAuGa", "space_group": "Imm2", "share_of_atoms": 0.3, "formation_energy_eV_per_atom": -0.805, "structure_is_by_analogy": true}, {"formula": "La2Au3Ga5", "space_group": "Ibam", "share_of_atoms": 0.25, "formation_energy_eV_per_atom": -0.757, "structure_is_from": "Alexandria"}, {"formula": "LaGa2", "space_group": "P6/mmm", "share_of_atoms": 0.075, "formation_energy_eV_per_atom": -0.819, "structure_is_from": "the Materials Project"}], "energy_above_that_mixture_meV_per_atom": 76}, "structure": {"cell": {"a": 4.337, "c": 11.391}, "sites": [["La", "2g", 0, 0.5, 0.2583], ["Sc", "1a", 0, 0, 0], ["Au", "1b", 0.5, 0.5, 0], ["Au", "2g", 0, 0.5, 0.6274], ["Ga", "1c", 0.5, 0.5, 0.5], ["Ga", "1d", 0, 0, 0.5], ["Ga", "2g", 0, 0.5, 0.8512]], "relaxed_in": "r²SCAN", "before_relaxation": {"source": "a calculated one from the Alexandria database", "space_group": "P-4m2", "cell": {"a": 4.363, "c": 11.513}, "sites": [["La", "2g", 0, 0.5, 0.2577], ["Sc", "1a", 0, 0, 0], ["Au", "1b", 0.5, 0.5, 0], ["Au", "2g", 0, 0.5, 0.6296], ["Ga", "1c", 0.5, 0.5, 0.5], ["Ga", "1d", 0, 0, 0.5], ["Ga", "2g", 0, 0.5, 0.8515]]}}, "notes_on_the_results": {"notes": ["No lower state came from starting with parallel or opposed spins."]}, "run_times": {"relaxation_and_ground_state": ["The learned potential PET-MAD, first guess at the structure, which DFT may not use (10 atoms): 12 s on 4 vCPUs (AMD EPYC).", "Our DFT code, r²SCAN single point, 8 runs: from 11 s (10 atoms, 144 k-points, light settings) to 59 s (10 atoms, 144 k-points, spin-polarised, light settings) on 4 vCPUs, summing to 4.8 min.", "Our DFT code, r²SCAN single point (20 atoms, 72 k-points, spin-polarised, light settings): 26 s on 16 vCPUs (Intel Xeon).", "Our DFT code, r²SCAN relaxation, 2 runs (10 atoms, 5 steps): 10 s (384 k-points) and 14 s (196 k-points) on 16 vCPUs (AMD EPYC).", "Our DFT code, r²SCAN single point with band energies (10 atoms, 200 k-points, bands at 121 k-points): 22 s on 16 vCPUs (Intel Xeon).", "Our DFT code, r²SCAN single point with density of states (10 atoms, 147 k-points, 1,176-point k-mesh for the density of states): 9 s on 16 vCPUs (AMD EPYC).", "Our DFT code, r²SCAN+SOC single point with density of states (10 atoms, 147 k-points, 1,176-point k-mesh for the density of states): 42 s on 16 vCPUs (AMD EPYC).", "Together these used 53 vCPU-minutes."]}}